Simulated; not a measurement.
{"formula": "NiRh5", "space_group": "Pmmm", "property": "electric field gradients and quadrupole couplings", "method": {"name": "r²SCAN", "program": "our DFT code", "known_error": "In our tests on 74 crystals, none a known magnet or with a U, 83 quadrupole couplings lay typically 10% from the measured ones, but small ones can be far off, and in four salts with nearly degenerate d orbitals Fe's Mössbauer splittings were mostly 1.6 to 3 times too large."}, "notes": ["The gradients are for atoms at rest. Vzz is the tensor's principal value of largest size. A coupling is the size of eQVzz/h, for the isotope's tabulated quadrupole moment Q (Stone, IAEA, INDC(NDS)-0833, 2021). A site's number counts its element's sites in the structure's order.", "The gradient at Ni is less sure than the known error says. In our repeats of gradients over 0.3 × 10²¹ V/m² that passed our other checks, our DFT code's and VASP's sizes differed by over a quarter at 17 of 48 sites of Ni and 12 of 44 of Ir, against 4% of all others.", "The gradients are those of the magnetic state, whose order, uneven filling of the orbitals or slight distortion can give a site a gradient or an asymmetry that the structure's symmetry forbids. Where it makes a site's atoms differ, the largest is given. An NQR line leaves out the hyperfine field of that order, which would split it.", "The remaining notes are on the crystal's structure and ground state.", "r²SCAN can give a metal moments that are too large, or that the real one lacks, and can choose the wrong order."], "caution": "Some of these results are doubtful; see the notes after them.", "structure": {"cell": {"a": 2.672, "b": 3.757, "c": 7.953}, "sites": [["Ni", "1a", 0, 0, 0], ["Rh", "1h", 0.5, 0.5, 0.5], ["Rh", "2q", 0, 0, 0.3276], ["Rh", "2t", 0.5, 0.5, 0.1606]], "relaxed_in": "r²SCAN", "starting_structure": "a calculated one from the Alexandria database"}, "values": {"sites": {"Ni": {"Vzz_1e21_V_per_m2": -1.96, "asymmetry": 0.68, "Vzz_axis": "along b", "isotope": "61Ni", "quadrupole_coupling_size_MHz": 7.69, "highest_NQR_line_MHz": 4.13}, "Rh1": {"Vzz_1e21_V_per_m2": 1.34, "asymmetry": 0.45}, "Rh2": {"Vzz_1e21_V_per_m2": -1.1, "asymmetry": 0.24}, "Rh3": {"Vzz_1e21_V_per_m2": -1.61, "asymmetry": 0.95}}}, "ground_state": {"method": "r²SCAN", "program": "our DFT code", "energy_above_hull_meV_per_atom": 25, "magnetic_order": "antiferromagnetic"}, "notes_on_the_results": {"notes": ["By Löwdin's projections, Ni's d orbitals hold 8.70 electrons, and dxy + dx²−y² − (dxz + dyz)/2 − dz² is −0.03, with z along the axis of Vzz. These counts move charge from anions to cations, so they compare only between sites with like neighbours, and to about 0.03 electron. A positive imbalance makes Vzz more positive, but uneven p orbitals, which aren't counted, often outweigh it.", "At Rh1, Rh2 and Rh3, a coarser mesh of k-points may change the gradient by up to a quarter, or by 0.04 × 10²¹ V/m² where it is small.", "Where the asymmetry is near 1, Vzz's sign and axis say little."]}, "run_times": {"this_property": ["Our DFT code, r²SCAN single point with electric field gradients, 2 runs (12 atoms, spin-polarised): 69 s (560 k-points) and 1.8 min (1,152 k-points) on 16 vCPUs (Intel Xeon).", "Our DFT code, r²SCAN single point (12 atoms, 560 k-points, spin-polarised): 82 s on 16 vCPUs (Intel Xeon).", "Together these used 70 vCPU-minutes."]}}